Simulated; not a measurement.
{"formula": "BaMg2As2", "space_group": "Fddd", "property": "Bader charges", "method": {"name": "r²SCAN+rVV10, with Bader's analysis of the density", "program": "our DFT code", "known_error": "In our tests on over 100 crystals, our DFT code's and VASP's mean charges of an element differed by 0.01 e in the median, and by about 0.3 e at most, in perchlorates, where our DFT code's match a calculation with all the electrons."}, "notes": ["A Bader charge is not an oxidation state: in a salt it's usually smaller, and in an alloy it also counts how the atoms share the space.", "Our own script averages the atoms' charges, and gives any maximum of the density on a bond between two like atoms of a non-metal or metalloid to those atoms.", "The remaining notes are on the crystal's structure and ground state.", "The gap in r²SCAN+rVV10 is typically 20 to 30% too narrow, by our tests."], "values": {"mean_charges_e": {"Ba": 1.37, "Mg": 1.58, "As": -2.27}, "mean_basin_volumes_Å3": {"Ba": 30.1, "Mg": 6.9, "As": 45.9}}, "structure": {"origin_choice": 2, "cell": {"a": 8.68, "b": 11.026, "c": 11.346}, "sites": [["Ba", "8a", 0.125, 0.125, 0.125], ["Mg", "16g", 0.125, 0.125, 0.4932], ["As", "16f", 0.125, 0.4224, 0.125]], "relaxed_in": "r²SCAN+rVV10", "starting_structure": "a calculated one from the Alexandria database"}, "ground_state": {"method": "r²SCAN+rVV10", "program": "our DFT code", "energy_above_hull_meV_per_atom": 68, "magnetic_order": "none"}, "notes_on_the_results": {"notes": ["The remaining notes are on the crystal's structure and ground state.", "The crystal lies 68 meV per atom above another structure of this formula, one from the Materials Project in space group P-3m1."]}, "run_times": {"this_property": ["Our DFT code, r²SCAN+rVV10 single point with Bader charges (10 atoms, 192 k-points): 37 s on 4 vCPUs (Intel Xeon)."]}}